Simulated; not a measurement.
{"formula": "La2PtZn", "space_group": "P2_1/m", "property": "plasma frequency and Fermi velocity", "method": {"name": "r²SCAN", "program": "The DFT code and BoltzTraP2 26.3.1", "known_error": "In our tests on 28 metals, its plasma frequencies missed the measured ones by 13% in the median and were mostly too high, most of all in the magnets Fe and FeSn, at 1.7 and 2.6 times the measured."}, "notes": ["BoltzTraP2 interpolated the bands from 5684 irreducible k-points. The sums over the Fermi surface are at 300 K, without spin–orbit coupling. The plasma frequency is Drude's, unscreened. All electrons are taken to have one mean free path λ, which isn't calculated. Correlations that make electrons heavier are left out."], "caution": "The crystal's structure or ground state is in some doubt; see the notes after the results.", "values": {"plasma_frequency_eV": 3.35, "rms_fermi_velocity_1e5_m_per_s": 4.08, "resistivity_times_mean_free_path_1e-16_ohm_m2": 19.0, "lowest_plasma_frequency_eV": 3.19, "highest_plasma_frequency_eV": 3.57, "resistivity_times_mean_free_path_along_best_axis_1e-16_ohm_m2": 16.9, "resistivity_times_mean_free_path_along_worst_axis_1e-16_ohm_m2": 20.6}, "structure": {"cell": {"a": 6.134, "b": 4.606, "c": 7.98, "beta": 110.67}, "sites": [["La", "2e", 0.2221, 0.25, 0.4383], ["La", "2e", 0.2353, 0.25, 0.9211], ["Pt", "2e", 0.6339, 0.25, 0.2862], ["Zn", "2e", 0.6597, 0.25, 0.788]], "relaxed_in": "r²SCAN", "starting_structure": "a calculated one from the Alexandria database"}, "ground_state": {"method": "r²SCAN", "program": "dft", "energy_above_hull_meV_per_atom": 24, "magnetic_order": "none"}, "notes_on_the_results": {"notes": ["The plasma frequency is 3.57 eV at 15° from a, 3.28 along b and 3.19 at 15° from the normal to the ab plane, with a root mean square of 3.35. On their own k-mesh, these sums have 0.68 states per eV and atom at the Fermi level.", "The resistivity times λ is 16.9 × 10⁻¹⁶ Ω m² at 10° from a, 20.0 along b and 20.6 at 10° from the normal to the ab plane, with a harmonic mean of 19.0.", "The remaining notes are on the crystal's structure and ground state.", "Learned potentials relaxed some other structures of this formula and put them higher, and DFT didn't calculate them, so one may still be lower."]}, "run_times": {"this_property": ["r²SCAN single point with band energies, 13 runs (8 atoms, 200 k-points): from 13 s (bands at 104 k-points) to 45 s (bands at 1,421 k-points) on 16 vCPUs (AMD EPYC), summing to 5.8 min.", "BoltzTraP2, band interpolation and Boltzmann transport, 4 runs (8 atoms, 7 bands): from 2 s (104 irreducible k-points) to 16 s (2,038 irreducible k-points) on 4 vCPUs (AMD EPYC), summing to 25 s.", "BoltzTraP2, band interpolation and Boltzmann transport (8 atoms, 7 bands, 5,684 irreducible k-points): 2.4 min on 32 vCPUs (Intel Xeon).", "Together these used 2.8 vCPU-hours."]}}